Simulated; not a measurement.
{"formula": "Y4Al4O11", "space_group": "Pm", "property": "elastic stiffness", "method": {"name": "r²SCAN, from the stresses under strains of about 1% with the atoms relaxed, at 0 K", "program": "dft", "known_error": "In our tests of r²SCAN on semiconductors and insulators without moments, the bulk modulus was typically 6% from the measured one (167 crystals), and the shear modulus 4%, mostly too high (57)."}, "notes": ["The constants are the independent ones, in Voigt's notation, with x along a and y in the plane of a and b.", "The first three moduli are a polycrystal's, as Hill's means of Reuss's and Voigt's bounds, and they give the sound speeds and the Debye temperature. The hydrostatic bulk modulus is a single crystal's, in the limit of zero pressure. The minimum conductivity is Cahill's estimate of what vibrations alone would carry in the same solid fully disordered, at high temperature, and isn't the crystal's.", "An elastically stable crystal can still have unstable vibrations.", "The remaining notes are on the crystal's structure and ground state.", "The gap in r²SCAN is typically 20 to 30% too narrow, by our tests."], "structure": {"cell": {"a": 5.176, "b": 7.346, "c": 5.321, "beta": 90.16}, "sites": [["Y", "1a", 0, 0, 0], ["Y", "1a", 0.4789, 0, 0.5011], ["Y", "1b", 0.4996, 0.5, 0.6038], ["Y", "1b", 0.9801, 0.5, 0.1088], ["Al", "2c", 0.4905, 0.2509, 0.0527], ["Al", "2c", 0.9896, 0.2525, 0.554], ["O", "1a", 0.571, 0, 0.075], ["O", "1a", 0.9085, 0, 0.5735], ["O", "1b", 0.4084, 0.5, 0.0314], ["O", "2c", 0.1967, 0.2087, 0.2599], ["O", "2c", 0.2845, 0.208, 0.7585], ["O", "2c", 0.6969, 0.2939, 0.3463], ["O", "2c", 0.7841, 0.2918, 0.8473]], "relaxed_in": "r²SCAN", "starting_structure": "a calculated one from the Open Quantum Materials Database"}, "values": {"bulk_modulus_GPa": 189, "shear_modulus_GPa": 115, "young_modulus_GPa": 288, "poisson_ratio": 0.25, "elastically_stable": true, "elastic_constants_GPa": {"C11": 373, "C12": 130, "C13": 122, "C22": 297, "C23": 119, "C33": 301, "C44": 153, "C55": 100, "C66": 135, "C15": -5.1, "C25": -3.4, "C35": -1.2, "C46": 1.6}, "density_g_per_cm3": 5.25, "hydrostatic_bulk_modulus_GPa": 188, "bulk_modulus_bounds_GPa": [188, 190], "shear_modulus_bounds_GPa": [113, 118], "universal_anisotropy_index": 0.22, "bulk_over_shear_modulus": 1.64, "young_moduli_along_x_y_z_GPa": [297, 229, 238], "linear_compressibilities_along_x_y_z_per_TPa": [1.34, 1.98, 2.0], "longitudinal_sound_speed_km_per_s": 8.08, "transverse_sound_speed_km_per_s": 4.69, "mean_sound_speed_km_per_s": 5.2, "debye_temperature_K": 704, "minimum_lattice_thermal_conductivity_W_per_m_K": 2.0}, "ground_state": {"method": "r²SCAN", "program": "dft", "energy_above_hull_meV_per_atom": 81, "magnetic_order": "none"}, "run_times": {"this_property": ["r²SCAN relaxation in a fixed cell for the elastic constants, 9 runs (19 atoms, 96 k-points): from 12 s (3 steps) to 29 s (5 steps) on 16 vCPUs (AMD EPYC), summing to 3.3 min."]}}